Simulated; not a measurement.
{"formula": "CaAu2Ge", "space_group": "Cmcm", "property": "orbital make-up of the electronic states", "method": {"name": "r²SCAN, with Löwdin's projections of the states", "program": "our DFT code", "known_error": "In our tests on 61 crystals, our DFT code and VASP agreed within 0.05 eV on a centre and 1 point on a share nine times in ten, but another choice of orbitals often changes a share by 10 to 60% of itself, and typically moves a centre by 0.1 eV, or by 0.3 for an early metal's d and 0.7 for a metal's p."}, "notes": ["Our DFT code projects the states on free atoms' orbitals, made orthogonal by Löwdin's method, and our own script averages over energy, so counts and shares are approximate.", "A shell's centre is the mean energy of the middle 80% of its filled states, over all its element's atoms, and its marks are the means around their 10% and 90% points. Its count includes its share of the bonds, so a formally empty shell has one too.", "Energies are from the Fermi level, and states are counted down to −12 eV, or −17 for Ge 4s and Ge 4p. A shell may have gaps between its marks, so its centre is a mean and needn't be a level. Weight in a distant band can pull a mark far out, and the centre too.", "Densities of states are of both spins, and are converged to about 5%, except beside narrow peaks and in dips. Those at the Fermi level are averaged over about 0.1 eV, so beside a steep edge they take in its tail.", "The rest of the states lies in shells that aren't named, such as most elements' outer s, or in no orbital, as between the atoms. Most metals' empty p shells aren't projected on, so their neighbours' counts and shares take in part of that weight.", "The empty d shell of Ca is projected on for the shares, and not for the counts.", "The d shell of Ca is wide enough to take in part of the neighbours' states, so its weight at the Fermi level can be too high.", "These states are calculated without spin–orbit coupling, which would split Au 5d."], "structure": {"cell": {"a": 4.301, "b": 10.409, "c": 7.204}, "sites": [["Ca", "4c", 0, 0.0589, 0.25], ["Au", "8f", 0, 0.3647, 0.0524], ["Ge", "4c", 0, 0.7705, 0.25]], "relaxed_in": "r²SCAN", "starting_structure": "a calculated one from the Alexandria database"}, "values": {"filled_shells": {"Au 5d": {"electrons_per_atom": 9.7, "centre_eV": -4.85, "lower_mark_eV": -6.1, "upper_mark_eV": -3.4}, "Ge 4s": {"electrons_per_atom": 1.7, "centre_eV": -8.66, "lower_mark_eV": -10.6, "upper_mark_eV": -2.3}, "Ge 4p": {"electrons_per_atom": 3.4, "centre_eV": -3.4, "lower_mark_eV": -6.7, "upper_mark_eV": -0.6}}, "states_at_the_fermi_level_per_eV_per_atom": 0.33, "mean_states_per_eV_per_atom_in_ranges_from_the_fermi_level": {"−1.5 to 0 eV": 0.37, "−0.3 to 0 eV": 0.37, "0 to 0.3 eV": 0.38, "0 to 1.5 eV": 0.3}, "shares_at_the_fermi_level_percent": {"Ge 4p": 36, "Ca 3d": 22, "Au 5d": 14, "Ge 4s": 3, "the rest": 26}, "states_at_the_fermi_level_per_eV_per_atom_of_its_element": {"Ca 3d": 0.29, "Au 5d": 0.09, "Ge 4s": 0.039, "Ge 4p": 0.47}}, "ground_state": {"method": "r²SCAN", "program": "our DFT code", "energy_above_hull_meV_per_atom": 47, "magnetic_order": "none"}, "notes_on_the_results": {"notes": ["Within 1.5 eV of the Fermi level the density of states, per eV and atom and averaged over about 0.1 eV, is highest (0.52) at −1.05 eV. Within 1.5 eV of the Fermi level it is lowest (0.16) at the upper end of that range.", "The remaining notes are on the crystal's structure and ground state.", "Another structure of this formula, one from Alexandria in space group Pnma, lies 10 meV per atom below the crystal."]}, "run_times": {"this_property": ["Our DFT code, r²SCAN single point with density of states, 2 runs (8 atoms, 405 k-points, 2,601-point k-mesh for the density of states): 18 to 23 s each on 16 vCPUs (AMD EPYC).", "Of these, the runs added for the analysis of the shells (methods run: r²SCAN) used 6.1 vCPU-minutes.", "Of these, the runs added for the analysis of the Fermi level (methods run: r²SCAN) used 4.8 vCPU-minutes.", "A calculation may also rest on runs that weren't added for it."]}}